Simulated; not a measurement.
{"formula": "LaBiO2S", "space_group": "P2_1/m", "property": "elastic stiffness", "method": {"name": "r²SCAN, from the stresses under strains of about 1% with the atoms relaxed, at 0 K", "program": "dft", "known_error": "In our tests of r²SCAN on semiconductors and insulators without moments, the bulk modulus was typically 6% from the measured one (167 crystals), and the shear modulus 4%, mostly too high (57)."}, "notes": ["The constants are the independent ones, in Voigt's notation, with x along a and y in the plane of a and b.", "The first three moduli are a polycrystal's, as Hill's means of Reuss's and Voigt's bounds, and they give the sound speeds and the Debye temperature. The hydrostatic bulk modulus is a single crystal's, in the limit of zero pressure. The minimum conductivity is Cahill's estimate of what vibrations alone would carry in the same solid fully disordered, at high temperature, and isn't the crystal's.", "An elastically stable crystal can still have unstable vibrations.", "The values leave out spin–orbit coupling.", "The remaining notes are on the crystal's structure and ground state.", "Without spin–orbit coupling, the gap in r²SCAN of a compound of Pb, Bi or Po can be far wider than the real one, as it is in PbTe and Bi₂Te₃.", "With spin–orbit coupling a gap in r²SCAN is usually too narrow, so it needn't be nearer the real one than the gap without."], "values": {"bulk_modulus_GPa": 74.2, "shear_modulus_GPa": 28.0, "young_modulus_GPa": 74.5, "poisson_ratio": 0.33, "elastically_stable": true, "elastic_constants_GPa": {"C11": 101, "C12": 50.9, "C13": 47.8, "C22": 136, "C23": 53.6, "C33": 135, "C44": 40.4, "C55": 26.4, "C66": 16.6, "C15": -1.5, "C25": 2.5, "C35": -10.9, "C46": -11.6}, "density_g_per_cm3": 6.72, "hydrostatic_bulk_modulus_GPa": 73.1, "bulk_modulus_bounds_GPa": [73.1, 75.2], "shear_modulus_bounds_GPa": [24.6, 31.4], "universal_anisotropy_index": 1.4, "bulk_over_shear_modulus": 2.65, "young_moduli_along_x_y_z_GPa": [75.6, 101, 99.8], "linear_compressibilities_along_x_y_z_per_TPa": [6.32, 3.39, 3.96], "longitudinal_sound_speed_km_per_s": 4.07, "transverse_sound_speed_km_per_s": 2.04, "mean_sound_speed_km_per_s": 2.29, "debye_temperature_K": 250, "minimum_lattice_thermal_conductivity_W_per_m_K": 0.61}, "structure": {"cell": {"a": 6.617, "b": 4.132, "c": 7.788, "beta": 106.93}, "sites": [["La", "2e", 0.2023, 0.25, 0.4309], ["Bi", "2e", 0.1867, 0.25, 0.919], ["O", "2e", 0.9801, 0.25, 0.1033], ["O", "2e", 0.9846, 0.25, 0.6383], ["S", "2e", 0.5616, 0.25, 0.2874]], "relaxed_in": "r²SCAN", "starting_structure": "a calculated one from the Alexandria database"}, "ground_state": {"method": "r²SCAN", "program": "dft", "energy_above_hull_meV_per_atom": 43, "magnetic_order": "none"}, "run_times": {"this_property": ["r²SCAN relaxation in a fixed cell for the elastic constants, 9 runs (10 atoms, 96 k-points): from 6 s (3 steps) to 20 s (6 steps) on 16 vCPUs (AMD EPYC), summing to 2.2 min."]}}